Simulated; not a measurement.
{"material": "amorphous Hf₀.₆La₀.₄O₁.₅₄N₀.₁₇ on GaAs", "family": "amorphous insulators on silicon, germanium and other cubic channels", "design": {"channel": "GaAs", "host": "Hf", "guest": "La", "share": 0.4, "nitrogen": 0.1}, "what": "one cell of amorphous Hf₀.₆La₀.₄O₁.₅₄N₀.₁₇", "formula": "Hf21La14N6O54", "method": "Quenched from the melt with the learned potential PET-MAD, which also gave the vibrations, and relaxed with its cell in r²SCAN (our DFT code). The gap with vibrations is from one snapshot, so its difference from the gap at rest is noisy. A gap is at Γ. It passes over one filled level for every 20 anions, and up to as many empty ones that are spread over fewer than ten atoms. The optical permittivity is from r²SCAN in VASP.", "check_against_measurements": {"summary": "This method failed its check, against internal photoemission from one group on 12 channels and photoemission from seven groups on silicon. Between channels, a change in the insulator's conduction edge over the channel's valence edge was 0.68 eV off (root mean square), where 0.5 was allowed and predicting no change gives 0.70. A change of insulator was 0.69 eV off for electrons, against 0.64, and 0.87 for holes, against 0.92. Without silica, both were about twice as far off as predicting no change. Against internal photoemission, the conduction edges of insulators other than silica lay 0.5 eV too low on silicon, on average, and 0.5 eV too high on germanium. Barriers for holes were 0.7 eV too high on average, and Al₂O₃'s and HfO₂'s on silicon 0.9 to 2.3 eV too high. Nine of the alloy channels weren't compared, SiGe among them. The channel's gap, which the barrier for electrons subtracts, is unchecked, as are the density, the permittivity and the bonds.", "properties": {}}, "caveats": ["By our own rule, a cell is partly crystallised if its cations' strongest Bragg peak is over half a perfect crystal's. Glassy ones have 0.15 to 0.4 of it, and some lie between.", "The hybrid's gaps of these glasses can miss those of real films by about 2 eV either way. Silica's is 9.9 eV against a measured 8.9 (Afanas'ev and Stesmans, 2000)."], "quench_ps": 13.8, "partly_crystallised": false, "density_g_cm3": 7.843, "optical_permittivity_zz": 4.432, "gap_ev": {"r2scan": 3.82, "hse06": 4.665, "dielectric_dependent_pbe0": 5.205, "dielectric_dependent_pbe0_with_vibrations": 4.95}, "cations": {"Hf": {"anions_around": 5.714, "median_bond_angstrom": 2.077}, "La": {"anions_around": 7.071, "median_bond_angstrom": 2.539}}, "largest_force_left_ev_angstrom": 0.047, "structure_from_learned_potential": {"lattice_angstrom": [[11.179, 0.0, 0.0], [0.0, 11.179, 0.0], [0.0, 0.0, 11.179]], "sites_fractional": [["La", 0.5853, 0.714, 0.0063], ["Hf", 0.9932, 0.2814, 0.3397], ["O", 0.6001, 0.8338, 0.781], ["Hf", 0.4914, 0.2308, 0.0609], ["O", 0.1929, 0.525, 0.1869], ["N", 0.0906, 0.2268, 0.1892], ["O", 0.5945, 0.0998, 0.9593], ["Hf", 0.2445, 0.1588, 0.8585], ["O", 0.2602, 0.1552, 0.5248], ["La", 0.538, 0.9192, 0.3759], ["O", 0.6628, 0.2849, 0.5054], ["O", 0.0938, 0.2379, 0.9437], ["Hf", 0.6981, 0.6628, 0.3744], ["O", 0.1993, 0.0013, 0.1955], ["O", 0.6393, 0.2324, 0.1679], ["O", 0.6135, 0.7702, 0.2579], ["O", 0.3097, 0.9483, 0.4032], ["O", 0.5212, 0.3634, 0.9499], ["O", 0.9469, 0.1761, 0.7534], ["O", 0.9988, 0.633, 0.5665], ["Hf", 0.6393, 0.6953, 0.6693], ["O", 0.8423, 0.6294, 0.265], ["La", 0.2666, 0.8548, 0.8265], ["O", 0.875, 0.9634, 0.6797], ["Hf", 0.931, 0.7968, 0.6177], ["O", 0.1522, 0.051, 0.7217], ["La", 0.7494, 0.0465, 0.0872], ["O", 0.1568, 0.9953, 0.9433], ["O", 0.7822, 0.3091, 0.961], ["La", 0.399, 0.4976, 0.2885], ["Hf", 0.9336, 0.3203, 0.8652], ["La", 0.0531, 0.5783, 0.3591], ["La", 0.0878, 0.6003, 0.8255], ["Hf", 0.9322, 0.9553, 0.3688], ["N", 0.3348, 0.1459, 0.0122], ["O", 0.7366, 0.0388, 0.3455], ["O", 0.5562, 0.3804, 0.7062], ["Hf", 0.5463, 0.9974, 0.8222], ["O", 0.3167, 0.6723, 0.8856], ["O", 0.9793, 0.4542, 0.9835], ["O", 0.8169, 0.2786, 0.3081], ["Hf", 0.1078, 0.391, 0.0902], ["Hf", 0.9955, 0.0055, 0.8061], ["La", 0.2933, 0.1783, 0.3153], ["N", 0.6061, 0.5072, 0.341], ["O", 0.4398, 0.8938, 0.9531], ["O", 0.3001, 0.8377, 0.623], ["Hf", 0.5809, 0.4507, 0.5224], ["O", 0.4122, 0.3849, 0.4836], ["O", 0.0701, 0.9092, 0.4924], ["O", 0.3829, 0.049, 0.7652], ["O", 0.4821, 0.6016, 0.6029], ["O", 0.9408, 0.9874, 0.1895], ["La", 0.8057, 0.158, 0.6093], ["La", 0.4625, 0.2076, 0.6122], ["O", 0.2205, 0.4741, 0.9623], ["N", 0.7248, 0.5662, 0.5476], ["O", 0.7171, 0.5467, 0.0023], ["O", 0.0516, 0.8265, 0.7595], ["O", 0.3014, 0.7989, 0.1486], ["O", 0.1592, 0.3542, 0.3896], ["Hf", 0.656, 0.1994, 0.3429], ["La", 0.7734, 0.4329, 0.1638], ["Hf", 0.319, 0.6664, 0.5626], ["Hf", 0.2659, 0.6334, 0.0573], ["O", 0.8246, 0.6929, 0.7171], ["O", 0.7518, 0.8474, 0.0396], ["O", 0.9651, 0.121, 0.4344], ["O", 0.4024, 0.3082, 0.1991], ["O", 0.4349, 0.5921, 0.0981], ["N", 0.232, 0.5521, 0.6652], ["O", 0.9507, 0.3936, 0.4958], ["O", 0.0962, 0.7081, 0.0097], ["O", 0.9799, 0.4327, 0.2247], ["Hf", 0.2162, 0.8287, 0.3035], ["Hf", 0.6669, 0.4275, 0.8648], ["Hf", 0.2145, 0.9867, 0.5588], ["La", 0.1677, 0.358, 0.5942], ["O", 0.4801, 0.0308, 0.1875], ["O", 0.5892, 0.5909, 0.8175], ["O", 0.5005, 0.1314, 0.4113], ["O", 0.0404, 0.7971, 0.2847], ["N", 0.2603, 0.6735, 0.3906], ["O", 0.8473, 0.8261, 0.4556], ["Hf", 0.353, 0.9769, 0.0864], ["Hf", 0.0697, 0.0797, 0.0885], ["O", 0.6245, 0.0894, 0.6889], ["Hf", 0.8777, 0.5026, 0.6169], ["O", 0.0174, 0.4292, 0.7392], ["La", 0.9183, 0.7546, 0.1088], ["La", 0.389, 0.4845, 0.8049], ["O", 0.299, 0.2908, 0.7529], ["O", 0.6113, 0.7794, 0.5085], ["O", 0.9257, 0.0474, 0.9665], ["O", 0.7991, 0.3855, 0.7409]]}, "structure_after_r2scan": {"lattice_angstrom": [[11.29, 0.238, 0.411], [0.238, 11.088, 0.104], [0.411, 0.104, 11.254]], "sites_fractional": [["La", 0.582, 0.712, 0.0007], ["Hf", 0.9872, 0.2859, 0.3434], ["O", 0.6055, 0.8341, 0.7778], ["Hf", 0.4882, 0.2243, 0.0658], ["O", 0.1909, 0.5237, 0.1851], ["N", 0.0908, 0.2283, 0.19], ["O", 0.601, 0.095, 0.9573], ["Hf", 0.2503, 0.1544, 0.8581], ["O", 0.255, 0.1531, 0.529], ["La", 0.532, 0.9214, 0.3633], ["O", 0.66, 0.279, 0.5003], ["O", 0.0914, 0.2325, 0.9455], ["Hf", 0.689, 0.6589, 0.3671], ["O", 0.1923, 0.005, 0.2065], ["O", 0.6352, 0.2278, 0.1689], ["O", 0.6007, 0.7633, 0.2523], ["O", 0.3105, 0.9447, 0.4013], ["O", 0.5187, 0.359, 0.9513], ["O", 0.9549, 0.1771, 0.7538], ["O", 0.0004, 0.6327, 0.5597], ["Hf", 0.6349, 0.6953, 0.6624], ["O", 0.8397, 0.6385, 0.2582], ["La", 0.2714, 0.8438, 0.83], ["O", 0.8729, 0.9686, 0.6858], ["Hf", 0.9311, 0.7991, 0.618], ["O", 0.1593, 0.0354, 0.7334], ["La", 0.7542, 0.0518, 0.0775], ["O", 0.1873, 0.9914, 0.9643], ["O", 0.7882, 0.3004, 0.9626], ["La", 0.3994, 0.4961, 0.2903], ["Hf", 0.9417, 0.3194, 0.8656], ["La", 0.0479, 0.5815, 0.3551], ["La", 0.0785, 0.601, 0.8309], ["Hf", 0.9266, 0.9619, 0.3708], ["N", 0.3385, 0.1545, 0.005], ["O", 0.7372, 0.031, 0.3332], ["O", 0.5603, 0.3706, 0.7042], ["Hf", 0.5479, 0.9977, 0.8246], ["O", 0.3554, 0.6724, 0.8964], ["O", 0.9769, 0.4525, 0.9887], ["O", 0.8197, 0.2754, 0.2931], ["Hf", 0.109, 0.3926, 0.0911], ["Hf", 0.9926, 0.0013, 0.7994], ["La", 0.2874, 0.1734, 0.3142], ["N", 0.6066, 0.5022, 0.3423], ["O", 0.4413, 0.8941, 0.9536], ["O", 0.3022, 0.8351, 0.6217], ["Hf", 0.5811, 0.4493, 0.5256], ["O", 0.4042, 0.4028, 0.502], ["O", 0.073, 0.9162, 0.488], ["O", 0.3879, 0.0458, 0.7643], ["O", 0.4818, 0.6046, 0.6126], ["O", 0.9408, 0.9896, 0.1899], ["La", 0.8017, 0.1749, 0.6235], ["La", 0.4614, 0.2011, 0.6081], ["O", 0.2199, 0.4809, 0.9592], ["N", 0.7218, 0.5628, 0.5432], ["O", 0.7081, 0.537, 0.9978], ["O", 0.0463, 0.8202, 0.7568], ["O", 0.2945, 0.7982, 0.1496], ["O", 0.1563, 0.3497, 0.3888], ["Hf", 0.6619, 0.1962, 0.3398], ["La", 0.7819, 0.4343, 0.1562], ["Hf", 0.3212, 0.6646, 0.5614], ["Hf", 0.2711, 0.6336, 0.0572], ["O", 0.82, 0.6881, 0.7076], ["O", 0.7561, 0.8475, 0.0415], ["O", 0.9469, 0.1261, 0.4395], ["O", 0.3941, 0.3093, 0.201], ["O", 0.4353, 0.5913, 0.1067], ["N", 0.2316, 0.5663, 0.6793], ["O", 0.9429, 0.3973, 0.4941], ["O", 0.1131, 0.7214, 0.9989], ["O", 0.98, 0.4369, 0.2274], ["Hf", 0.2122, 0.8296, 0.3107], ["Hf", 0.6652, 0.422, 0.8684], ["Hf", 0.212, 0.9832, 0.5592], ["La", 0.1778, 0.3699, 0.5886], ["O", 0.4581, 0.0418, 0.1835], ["O", 0.5955, 0.5844, 0.8117], ["O", 0.5016, 0.1348, 0.4074], ["O", 0.0405, 0.7983, 0.289], ["N", 0.2564, 0.6688, 0.3945], ["O", 0.8479, 0.837, 0.4685], ["Hf", 0.3421, 0.9792, 0.0816], ["Hf", 0.0723, 0.0804, 0.0926], ["O", 0.6243, 0.0919, 0.6884], ["Hf", 0.8735, 0.5101, 0.6192], ["O", 0.0152, 0.4337, 0.7368], ["La", 0.9268, 0.7726, 0.1102], ["La", 0.3921, 0.4797, 0.802], ["O", 0.2949, 0.2899, 0.7475], ["O", 0.6038, 0.7793, 0.5002], ["O", 0.9419, 0.0318, 0.9678], ["O", 0.8025, 0.3819, 0.7416]]}, "run_times": ["r²SCAN and HSE06 on the channel's crystal in our DFT code (8 atoms): 46 s on 16 vCPUs (Intel Xeon).", "melt, quench and vibrations of the glass with PET-MAD, 6 runs (95 atoms): 2,082 to 2,188 s each on 4 vCPUs (AMD EPYC).", "r²SCAN relaxation of the glass in our DFT code, 6 runs (95 atoms): 188 to 1,425 s each on 16 vCPUs (AMD EPYC, Intel Xeon).", "levels of the glass in our DFT code, once with HSE06 and twice with dielectric-dependent PBE0, 6 runs (95 atoms): 432 to 1,003 s each on 16 vCPUs (AMD EPYC, Intel Xeon).", "melt and quench of the insulator on the channel with PET-MAD, 10 runs (222 atoms): 527 to 1,521 s each on 16 vCPUs (AMD EPYC, Intel Xeon).", "r²SCAN relaxation of the stack in our DFT code, 10 runs (222 atoms): 292 to 665 s each on 16 vCPUs (AMD EPYC, Intel Xeon)."]}